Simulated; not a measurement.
{"formula": "SrCu2O2", "space_group": "I4_1/amd", "property": "phonon-limited carrier mobility", "of": {"carriers": "holes"}, "method": {"name": "An attempt at the iterated Boltzmann equation with all phonons and electron–phonon matrix elements in PBEsol at the structure given, dipoles and quadrupoles included, on bands that our own script fitted to HSE06's, with spin–orbit coupling in the bands but not in the permittivities", "program": "ABINIT 10.8.3, and our DFT code for HSE06's bands"}, "notes": ["The remaining notes are on the crystal's structure and ground state.", "r²SCAN binds monovalent Cu in oxides too weakly against divalent Cu and the metal, by about 0.1 eV for each Cu atom in our test against measurement. So it makes Cu₂O unstable against CuO and Cu, though the real one is stable.", "r²SCAN puts Cu's and Ag's filled d levels too high, so such a compound's gap is typically 0.8 to 1.5 eV too narrow, and can close."], "caution": "Some of these results are doubtful; see the notes after them.", "values": {"drift_mobility_300K_cm2_per_V_s": null}, "structure": {"origin_choice": 2, "cell": {"a": 5.458, "c": 9.796}, "sites": [["Sr", "4a", 0, 0.75, 0.125], ["Cu", "8d", 0, 0, 0.5], ["O", "8e", 0, 0.25, 0.1251]], "relaxed_in": "r²SCAN", "starting_structure": "a calculated one from the Materials Project"}, "ground_state": {"method": "r²SCAN", "program": "our DFT code", "energy_above_hull_meV_per_atom": 29, "magnetic_order": "none"}, "notes_on_the_results": {"notes": ["No value is given, since our fit of PBEsol's bands to HSE06's misses some of HSE06's levels near the edge by too much. The valleys that are named are PBEsol's, so their places and number may be wrong, above all if it inverts the bands.", "The run's numbers follow all the same, and may be far off. Its mobility at 300 K came out at 2.6 cm²/(V s) as a mean over directions, with 2.7 in the basal plane and 2.2 along c.", "The holes lie in one valley at Γ. The band nearest the gap holds 94% of the holes, and the next bands hold the rest.", "Averaged over the holes at 300 K, their conductivity mass is 4.01 mₑ as a mean over directions and their density-of-states mass 3.56 mₑ. The mobility and that conductivity mass imply that they lose their momentum every 5.9 fs.", "With PBEsol's gap widened by 1.44 eV, and without spin–orbit coupling, the electronic permittivity is 5.1 and the static one 14.4 as a mean over directions. The difference between their inverses, 0.13, and the polar phonons' energy set how strongly those of long wavelength scatter. The highest phonon has 80 meV. At shorter wavelengths the scattering keeps more of PBEsol's own screening.", "With a third as many wavevectors for the carriers, the mobility is 29% lower, so the value isn't converged.", "The holes are so heavy that they may be trapped as polarons and hop. Their mobility would then be far lower than this."], "on_the_method": {"known_error": "It leaves out defects, dopants, polarons and two-phonon scattering, and our tests, in which ten mobilities came out 0.7 to 3.2 times those measured, had no run that failed a check, as this one did."}}, "run_times": {"this_property": ["ABINIT, PBEsol search for band valleys with its ground state (10 atoms, bands with spin–orbit coupling): 59 min on 32 vCPUs (AMD EPYC).", "ABINIT, PBEsol DFPT electron–phonon coupling with its ground state and iterative Boltzmann mobilities (10 atoms, 3×3×3 q-mesh, k-meshes up to 12×12×12 near the band edge, bands with spin–orbit coupling): 4.1 h on 60 vCPUs (AMD EPYC)."]}}